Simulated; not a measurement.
{"formula": "RbRhF4", "space_group": "I4/mcm", "property": "Bader charges", "method": {"name": "r²SCAN, with Bader's analysis of the density", "program": "our DFT code", "known_error": "In our tests on over 100 crystals, our DFT code's and VASP's mean charges of an element differed by 0.01 e in the median, and by about 0.3 e at most, in perchlorates, where our DFT code's match a calculation with all the electrons."}, "notes": ["Sites are numbered by element in the order of the structure's list, and are given only where an element's atoms differ by 0.05 e or more.", "A Bader charge is not an oxidation state: in a salt it's usually smaller, and in an alloy it also counts how the atoms share the space.", "Our own script averages the atoms' charges, and gives any maximum of the density on a bond between two like atoms of a non-metal or metalloid to those atoms."], "caution": "The crystal's structure or ground state is in some doubt; see the notes after the results.", "structure": {"cell": {"a": 5.333, "c": 13.088}, "sites": [["Rb", "4b", 0, 0.5, 0.25], ["Rh", "4c", 0, 0, 0], ["F", "8f", 0, 0, 0.1502], ["F", "8h", 0.1667, 0.6667, 0]], "relaxed_in": "r²SCAN", "starting_structure": "a calculated one, made by putting other elements into a structure from the Materials Project or the Crystallography Open Database and relaxing it with the learned potential PET-OMat"}, "values": {"mean_charges_e": {"Rb": 0.92, "Rh": 1.7, "F": -0.66}, "charges_of_unlike_sites_e": {"F1": -0.7, "F2": -0.61}, "mean_basin_volumes_Å3": {"Rb": 25.7, "Rh": 12.0, "F": 13.8}}, "ground_state": {"method": "r²SCAN", "program": "our DFT code", "energy_above_hull_meV_per_atom": 14, "magnetic_order": "none"}, "notes_on_the_results": {"notes": ["The remaining notes are on the crystal's structure and ground state.", "Another structure of this formula, one from Alexandria in space group C2/c, lies 13 meV per atom below the crystal.", "In our tests on compounds of Rh, Ir, Pd, Pt or Au with oxygen or a halogen, so narrow a gap in r²SCAN was typically 45 to 65% narrower than HSE06's, which may itself be too wide."]}, "run_times": {"this_property": ["Our DFT code, r²SCAN single point with Bader charges (12 atoms, 200 k-points): 15 s on 4 vCPUs (Intel Xeon)."]}}